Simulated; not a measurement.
{"formula": "KMnOsO6", "space_group": "P312", "property": "refractive index and optical absorption", "method": {"name": "r²SCAN by independent particles, moved to HSE06's gap, without excitons, local fields, phonons or spin–orbit coupling", "program": "dft", "known_error": "We have no test on magnets, and in our tests on 54 other crystals with direct gaps over 1.2 eV, it missed the refractive index measured below the gap by 3% on average."}, "notes": ["Spin–orbit coupling, which is left out, may change the gap and this spectrum.", "The onsets share the error of HSE06's gap. In our tests on 44 magnetic insulators of 3d metals, HSE06 missed the measured gap, mostly an edge of absorption, by 0.7 eV on average, and was usually too wide.", "The remaining notes are on the crystal's structure and ground state.", "With spin–orbit coupling a gap in r²SCAN is usually too narrow, so it needn't be nearer the real one than the gap without.", "The magnetic orders were compared without spin–orbit coupling, which is strong on Os, and can change which is lowest.", "r²SCAN can choose the wrong magnetic order, or give one to a crystal that really has none."], "caution": "Some of these results are doubtful; see the notes after them.", "structure": {"cell": {"a": 5.065, "c": 5.887}, "sites": [["K", "1a", 0, 0, 0], ["Mn", "1d", "1/3", "2/3", 0.5], ["Os", "1f", "2/3", "1/3", 0.5], ["O", "6l", 0.3954, 0, 0.6794]], "relaxed_in": "r²SCAN", "starting_structure": "a calculated one from the Alexandria database"}, "values": {"refractive_index_at_long_wavelengths": 2.36, "electronic_permittivity": 5.55, "refractive_index_at_589_nm": 2.58, "refractive_index_at_589_nm_by_polarisation": {"across c": 2.74, "along c": 2.22}, "birefringence_at_long_wavelengths": 0.389, "birefringence_at_589_nm": 0.527, "abbe_number": null, "onset_of_direct_absorption_at_1_per_μm_eV": 1.79, "onset_above_band_gap_eV": 0.07, "onset_of_direct_absorption_at_10_per_μm_eV": 2.88, "direct_absorption_at_589_nm_per_μm": 1.1, "efficiency_of_an_ideal_solar_cell_0.5_μm_thick_by_direct_absorption_percent": 21.9}, "ground_state": {"method": "r²SCAN", "program": "dft", "energy_above_hull_meV_per_atom": 70, "magnetic_order": "antiferromagnetic"}, "notes_on_the_results": {"notes": ["Every transition is moved up by 1.15 eV, which makes the least direct gap 1.78 eV, as in HSE06. The band gap in HSE06 is 1.72 eV, and without phonons nothing is absorbed between the two.", "The transition across r²SCAN's least direct gap is forbidden or nearly so: its Kane energy 2|p|²/m is under 0.01 eV. No transition at that point up to 3.0 eV higher has a mean Kane energy of 1 eV.", "Some polarisation reaches 1 per μm at 1.78 eV, and at 2.19 eV all of them do, a spread of 0.41 eV. By axis, it is first reached at 1.78 eV across c and 1.86 eV along c. In between, the strongest absorption falls back to 1.1 per μm, at 2.15 eV.", "Up to 9 eV, the mean ε₂, smoothed by 0.1 eV, has 5 peaks, of which the lowest in energy and the most prominent are 0.69 at 1.9 eV, 7.0 at 3.3 eV, 5.8 at 4.8 eV and 5.8 at 5.3 eV.", "Light of 589 nm lies above the direct gap, so the index there is the real part of a complex one, which we haven't tested and which can change fast with the wavelength. The mean index rises by 0.1888 from 656 to 486 nm, for an Abbe number of 8.4, which doesn't count, since the crystal absorbs at or near those wavelengths.", "Sunlight (AM1.5G) offers 22.0 mA/cm² above the band gap of 1.72 eV, of which a film 500 nm thick on a mirror, with no reflection at its front, absorbs 16.9 by direct transitions. With only the radiative loss of a perfect absorber with that gap, a film's efficiency would be 21.9%. That is as uncertain as the absorption near the edge.", "The shift exceeds the gap that it corrects, so the strength of the absorption near the edge is uncertain. Where that absorption is strong, the index is uncertain too, even at long wavelengths. In a magnet one shift for all transitions is crude, and those within an ion's own shell, which colour many such crystals, are missing. Its magnetic order, with its orbitals, has less symmetry than the given structure, and so adds to any difference between polarisations. Domains, or warmth, would average that part out. If p, d or f levels of Os form a band edge, spin–orbit coupling mixes them, which can brighten a weak or forbidden transition, though not one that parity forbids, and can shrink the spread between polarisations.", "The order of its spins splits polarisations that the given structure makes alike, so the spread of the onsets is unsure, and the birefringence may owe something to that order.", "HSE06 can hold up moments and open a false gap in a compound of a 4d or 5d metal that is really a metal, as many ruthenates and molybdates are.", "The remaining notes are on the crystal's structure and ground state.", "In its magnetic order, a distortion shifts atoms by up to 0.06 Å, which is averaged out in the structure that is given.", "The ground state's band edges weren't searched for again with spin–orbit coupling, so its gap with that may be too wide.", "Without a U, the gap in r²SCAN of a compound with moments on an open d shell can be several times too narrow."]}, "run_times": {"this_property": ["HSE06 single point with band energies (36 atoms, 16 k-points, bands at 5 k-points, spin-polarised): 6.1 min on 16 vCPUs (Intel Xeon).", "r²SCAN single point with independent-particle optics (36 atoms, 128 k-points, 303 bands, k·p interpolation between the k-points, spin-polarised): 7.3 min on 16 vCPUs (Intel Xeon).", "r²SCAN single point with independent-particle optics (36 atoms, 128 k-points, 1 k-point for the optics, 87 empty bands, spin-polarised): 5.3 min on 16 vCPUs (Intel Xeon).", "Together these used 5.0 vCPU-hours."]}}